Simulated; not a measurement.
{"formula": "Fr3FeCl5", "space_group": "I4/mcm", "property": "Bader charges", "method": {"name": "r²SCAN+U+rVV10 (U = 2.5 eV on Fe), with Bader's analysis of the density", "program": "our DFT code", "known_error": "In our tests on over 100 crystals, our DFT code's and VASP's mean charges of an element differed by 0.01 e in the median, and by about 0.3 e at most, in perchlorates, where our DFT code's match a calculation with all the electrons."}, "notes": ["Sites are numbered by element in the order of the structure's list, and are given only where an element's atoms differ by 0.05 e or more.", "A Bader charge is not an oxidation state: in a salt it's usually smaller, and in an alloy it also counts how the atoms share the space.", "Our own script averages the atoms' charges, and gives any maximum of the density on a bond between two like atoms of a non-metal or metalloid to those atoms.", "The values leave out spin–orbit coupling.", "The remaining notes are on the crystal's structure and ground state.", "Nearly all the compounds of Fr from which the hull is built are copies of like elements' compounds, so a missing competing phase is likelier than usual.", "In our tests on five chlorides and bromides, the gap in r²SCAN with a U was up to 1.5 eV too narrow.", "r²SCAN+U+rVV10 can choose the wrong magnetic order, or give one to a crystal that really has none."], "caution": "The crystal's structure or ground state is in some doubt; see the notes after the results.", "structure": {"cell": {"a": 9.229, "c": 14.924}, "sites": [["Fr", "4a", 0, 0, 0.25], ["Fr", "8h", 0.1618, 0.6618, 0], ["Fe", "4b", 0, 0.5, 0.25], ["Cl", "4c", 0, 0, 0], ["Cl", "16l", 0.1417, 0.6417, 0.3428]], "relaxed_in": "r²SCAN+U+rVV10 (U = 2.5 eV on Fe)", "starting_structure": "a guess, made by putting other elements into another crystal's structure, with its cell estimated from like compounds, by learned potentials and a fit to DFT's volumes"}, "values": {"mean_charges_e": {"Fr": 0.88, "Fe": 1.3, "Cl": -0.79}, "charges_of_unlike_sites_e": {"Cl1": -0.86, "Cl2": -0.77}, "mean_basin_volumes_Å3": {"Fr": 42.4, "Fe": 13.4, "Cl": 35.5}}, "ground_state": {"method": "r²SCAN+U+rVV10", "program": "our DFT code", "energy_above_hull_meV_per_atom": 15, "magnetic_order": "ferromagnetic", "kind_of_order_is_decided_in_this_method": false}, "notes_on_the_results": {"notes": ["The remaining notes are on the crystal's structure and ground state.", "The magnetic order is undecided, since the lowest states are too close to rank with confidence.", "The gap depends on the order: in r²SCAN+U+rVV10 and on the same k-points, another state, with opposed spins and no net moment, has a gap that is 0.06 eV wider."]}, "run_times": {"this_property": ["Our DFT code, r²SCAN+U+rVV10 single point with Bader charges (18 atoms, 75 k-points, spin-polarised): 53 s on 16 vCPUs (Intel Xeon)."]}}